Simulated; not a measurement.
{"formula": "Ca2AsI", "space_group": "R-3m", "property": "phonon spectrum", "method": {"name": "harmonic phonons by finite displacements in r²SCAN+rVV10", "program": "The DFT code for the forces and phonopy 4.13 for the interpolation, with our own scripts for the force constants and sums", "known_error": "In our tests of r²SCAN on insulators without moments, the highest optical frequency at Γ, without any longitudinal shift, was typically 1.3% from the measured one (91 crystals) and the entropy at 298 K 1.2% (62), with nine in ten within about 6 and 4%, but one soft polar mode was 30% too low."}, "notes": ["The force constants are from frozen waves at 8 distinct wavevectors, on a superlattice that is at least 17 Å across.", "The LO–TO splitting is from Born charges and ε∞ found by perturbation theory with r²SCAN.", "The optical frequencies at Γ are without the shift of the longitudinal modes.", "The sums over the modes are given whether or not the crystal survives to each temperature, and leave out anharmonicity and thermal expansion.", "An instability between the calculated wavevectors could be missed, as could a weak one to a uniform strain.", "The Debye temperature is that of a Debye spectrum with the same mean frequency, and can lie far from the usual one, which rests on the sound waves.", "The dispersion's lines are in the reciprocal axes of the conventional cell, and run from Γ up to the wave that doubles the primitive cell. A point with * is interpolated, which is least sure for the lowest branches, and can make a real mode imaginary. At ζ = 0 the longitudinal modes have their shift for that direction.", "Wavevectors q are in the reciprocal axes of the conventional cell.", "The values leave out spin–orbit coupling.", "The remaining notes are on the crystal's structure and ground state.", "The gap in r²SCAN+rVV10 is typically 20 to 30% too narrow, by our tests."], "structure": {"cell": {"a": 4.361, "c": 22.166}, "sites": [["Ca", "6c", 0, 0, 0.2683], ["As", "3a", 0, 0, 0], ["I", "3b", 0, 0, 0.5]], "relaxed_in": "r²SCAN+rVV10", "starting_structure": "a measured one from the Crystallography Open Database"}, "values": {"has_imaginary_modes": false, "highest_frequency_cm-1": 259, "optical_frequencies_at_gamma_cm-1": [65, 65, 100, 162, 162, 188, 198, 198, 236], "highest_longitudinal_frequency_at_gamma_cm-1": 259, "frequencies_at_zone_boundary_cm-1": {"q = (0, 0, 3/2)": [46, 46, 47, 47, 76, 78, 161, 161, 199, 199, 235, 237], "q = (0, 1/2, 1)": [57, 64, 72, 92, 93, 137, 152, 154, 186, 202, 209, 239], "q = (1/2, 0, 1/2)": [58, 74, 77, 94, 102, 137, 150, 152, 197, 202, 212, 214]}, "dispersion_cm-1": {"(ζ, 0, 0)": {"ζ = 0": [0, 0, 0, 65, 71, 100, 162, 162, 188, 198, 236, 259], "ζ = 3/8*": [56, 70, 74, 88, 91, 129, 154, 163, 191, 202, 202, 237], "ζ = 3/4": [47, 48, 69, 77, 89, 106, 157, 181, 193, 200, 205, 227], "ζ = 9/8*": [41, 45, 58, 62, 74, 90, 158, 166, 197, 199, 226, 239], "ζ = 3/2": [57, 64, 72, 92, 93, 137, 152, 154, 186, 202, 209, 239]}, "(ζ, ζ, 0)": {"ζ = 0": [0, 0, 0, 65, 71, 100, 162, 162, 188, 198, 236, 259], "ζ = 1/6*": [50, 58, 68, 86, 91, 113, 160, 169, 186, 202, 205, 243], "ζ = 1/4": [63, 72, 73, 86, 114, 127, 153, 171, 184, 204, 207, 220], "ζ = 1/3*": [70, 71, 73, 87, 130, 134, 152, 162, 183, 204, 209, 213], "ζ = 1/2": [57, 64, 72, 92, 93, 137, 152, 154, 186, 202, 209, 239]}, "(0, 0, ζ)": {"ζ = 0": [0, 0, 0, 65, 65, 109, 162, 162, 198, 198, 236, 236], "ζ = 3/8*": [13, 13, 22, 64, 64, 107, 162, 162, 198, 198, 234, 238], "ζ = 3/4*": [26, 26, 43, 60, 60, 100, 162, 162, 198, 198, 233, 239], "ζ = 9/8*": [37, 37, 54, 54, 61, 90, 161, 161, 199, 199, 234, 238], "ζ = 3/2": [46, 46, 47, 47, 76, 78, 161, 161, 199, 199, 235, 237]}}, "density_of_states": {"bin_width_cm-1": 20, "percent_of_modes": [0, 1, 9, 18, 12, 4, 6, 10, 7, 11, 16, 6, 2]}, "mean_frequency_cm-1": 136, "mean_frequency_by_element_cm-1": {"Ca": 168, "As": 143, "I": 67}, "debye_temperature_of_the_mean_frequency_K": 262, "widest_gap_cm-1": 13, "branch_groups": [{"branches": 6, "range_cm-1": [0, 137], "kinetic_energy_percent": {"I": 50, "As": 28, "Ca": 23}}, {"branches": 6, "range_cm-1": [150, 259], "kinetic_energy_percent": {"Ca": 77, "As": 22}}], "zero_point_energy_meV_per_atom": 25.4, "vibrational_free_energy_meV_per_atom": {"50 K": 24, "100 K": 19, "200 K": -5, "298 K": -40, "600 K": -191, "1000 K": -452}, "vibrational_entropy_J_per_K_mol_atoms": {"50 K": 5.6, "100 K": 15.2, "200 K": 29.6, "298 K": 38.9, "600 K": 56.0, "1000 K": 68.6}, "isochoric_heat_capacity_J_per_K_mol_atoms": {"50 K": 9.8, "100 K": 17.9, "200 K": 22.7, "298 K": 23.9, "600 K": 24.7, "1000 K": 24.8}, "isochoric_specific_heat_at_298_K_J_per_g_K": 0.339, "mean_on_site_force_constant_N_per_m": {"Ca": 72, "As": 105, "I": 36}, "rms_displacement_along_one_axis_at_298_K_Å": {"Ca": 0.108, "As": 0.1, "I": 0.124}, "rms_displacement_along_one_axis_at_0_K_Å": {"Ca": 0.054, "As": 0.044, "I": 0.046}, "rms_displacement_by_axis_at_298_K_Å": {"Ca": {"c": 0.11, "perpendicular to c": 0.107}, "As": {"c": 0.114, "perpendicular to c": 0.092}, "I": {"c": 0.115, "perpendicular to c": 0.128}}}, "ground_state": {"method": "r²SCAN+rVV10", "program": "dft", "energy_above_hull_meV_per_atom": 0, "magnetic_order": "none"}, "notes_on_the_results": {"notes": ["The zone's boundary is listed only where a wave doubles the cell. The softest mode there has 51% of its kinetic energy on As and 49% on Ca, and moves the atoms mostly perpendicular to c."]}, "run_times": {"this_property": ["r²SCAN+rVV10 single point, 7 runs (4 atoms, 256 k-points): 11 to 24 s each on 4 vCPUs (AMD EPYC), summing to 2.2 min.", "r²SCAN+rVV10 single point, 27 runs: from 10 s (8 atoms, 128 k-points) to 27 s (16 atoms, 64 k-points) on 16 vCPUs (AMD EPYC), summing to 8.0 min.", "r²SCAN DFPT permittivity and Born charges with their ground state (4 atoms, 108 k-points, further k-points of its own for the field's response): 33 s on 4 vCPUs (Intel Xeon Platinum 8375C).", "phonopy, phonon spectrum and thermal properties from given force constants (4 atoms): 2 s on 4 vCPUs (AMD EPYC).", "phonopy, phonon density of states from given force constants (4 atoms): 2 s on 4 vCPUs (AMD EPYC).", "phonopy, phonon dispersion from given force constants (4 atoms): 1 s on 4 vCPUs (AMD EPYC).", "Together these used 2.3 vCPU-hours."]}}